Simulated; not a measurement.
{"formula": "Ag2NiCl6", "space_group": "Pnnm", "property": "magnetic ground state among collinear orders", "method": {"name": "r²SCAN+U (U = 2.4 eV on Ni)", "program": "dft", "known_error": "On oxides and halides with a U in our tests, it told rightly whether a magnet has a net moment or is an antiferromagnet in 158 of 184, missed measured ordered moments by 0.3 μB on average, and gave an order to 10 of 11 that really have none. Its competing phases and elements may have used any of our builds. Put on one zero, their energies agreed within 0.13 meV per atom in nine of ten, but about one magnetic run in fifty ended in another state."}, "notes": ["The moments are spins alone, and a site's is that within a sphere whose radius is about 0.4 of its atom's shortest bond.", "A label such as Cl1 counts that element's sites, in the structure's order."], "caution": "Some of these results are doubtful; see the notes after them.", "structure": {"cell": {"a": 5.964, "b": 6.255, "c": 10.924}, "sites": [["Ag", "4e", 0, 0, 0.1734], ["Ni", "2c", 0, 0.5, 0], ["Cl", "4g", 0.2347, 0.1992, 0], ["Cl", "8h", 0.2249, 0.6747, 0.1606]], "relaxed_in": "r²SCAN+U (U = 2.4 eV on Ni)", "starting_structure": "a calculated one from the Open Quantum Materials Database"}, "values": {"magnetic_order": "antiferromagnetic", "kind_of_order_is_decided_in_this_method": true, "net_moment_μB_per_formula_unit": 0.0, "site_moments_μB": {"Ag": [0.17, -0.17], "Ni": [1.66, -1.66], "Cl1": [0.1, -0.1], "Cl2": [0.1, -0.1]}, "list_of_orders": [{"order": "the ground state's order (spins opposed in none of the Ni–Ni pairs at 5.96 Å, none at 6.26 Å and all at 6.96 Å)", "energy_meV_per_magnetic_atom": -17.5}, {"order": "spins opposed in none of the Ni–Ni pairs at 5.96 Å, all at 6.26 Å and half at 6.96 Å", "energy_meV_per_magnetic_atom": -12.6}, {"order": "spins opposed in all of the Ni–Ni pairs at 5.96 Å, all at 6.26 Å and half at 6.96 Å", "energy_meV_per_magnetic_atom": -1.2}, {"order": "spins opposed in all of the Ni–Ni pairs at 5.96 Å, none at 6.26 Å and half at 6.96 Å", "energy_meV_per_magnetic_atom": -0.7}, {"order": "parallel spins", "energy_meV_per_magnetic_atom": 0}]}, "ground_state": {"method": "r²SCAN+U", "program": "dft", "energy_above_hull_meV_per_atom": 41}, "notes_on_the_results": {"notes": ["By their coarse meshes of k-points, the list's energies can be several meV off.", "Spins are parallel out to 6.26 Å, and opposed in all of the Ni–Ni pairs at 6.96 Å and in none at 8.64 Å. The spins form alternating (001) layers, 5.5 Å apart.", "This is the lowest state found from 26 collinear starts. The list's distances and energies, per Ni, are from rougher runs with fewer k-points, on the structure relaxed from parallel spins. With the full k-points, and relaxed only where that promised a gain, this state lies 21 meV per Ni below parallel spins. Relaxing this order promised next to no gain, so its structure is the one to which the parallel start relaxed. The list leaves out further states, from −3.4 up.", "The electrons with a U may settle in several states, and this is the lowest that a search found in this cell.", "The crystal comes out as a metal with its U, which suits insulators: a U favours moments, and an order of charges or orbitals that would open a gap can be missed."]}}